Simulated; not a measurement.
{"formula": "ScCrV2O6", "space_group": "P1", "property": "magnetic ordering temperature, exchange couplings and magnons", "method": {"name": "r²SCAN+U (U = 1 eV on Cr and 1 eV on V) fit to collinear orders' energies, with a classical Monte Carlo", "program": "The DFT code and UppASD 6.0.2", "known_error": "On oxides and fluorides with a U it was mostly too low, and came within a quarter of the measured ordering temperature for 7 of 9 in our first test but only 1 of 11 in a second, where it gave 0.1 to 2 times the measured one, and it was far too high for a ferromagnetic iodide."}, "notes": ["These values belong to the calculated collinear order, which may well not be the real one, and another order would have others.", "The couplings are from the energies of collinear orders, with the relaxed crystal held. 23 runs were made, in cells of up to 40 atoms. The k-meshes have 24 to 60 points.", "The model leaves out anisotropy, which can hold a collinear order against a small gain.", "The Curie–Weiss temperature is much rougher than an ordering temperature, and can have the wrong sign where couplings compete.", "A coupling's neighbours are the number of such pairs that an atom of its first site has, on average.", "With a U the couplings and magnons may still be too strong. Classical spins order too low, which can hide that in the temperature.", "An element's sites are numbered as they come in the structure.", "The remaining notes are on the crystal's structure and ground state.", "In our tests on oxides, the gap in r²SCAN with a U missed measured ones by 0.5 eV on average, and was about as often too wide as too narrow.", "r²SCAN+U can choose the wrong magnetic order, or give one to a crystal that really has none.", "With a U, an order of the d orbitals can distort a crystal far more than it really does."], "caution": "The crystal's structure or ground state is in some doubt; see the notes after the results.", "structure": {"cell": {"a": 5.076, "b": 5.089, "c": 5.47, "alpha": 90.7, "beta": 117.23, "gamma": 119.34}, "sites": [["Sc", "1a", 0, 0, 0], ["Cr", "1a", 0.9767, 0.4901, 0.4682], ["V", "1a", 0.5745, 0.2934, 0.8683], ["V", "1a", 0.5851, 0.7991, 0.3888], ["O", "1a", 0.0801, 0.891, 0.6669], ["O", "1a", 0.0946, 0.6878, 0.1859], ["O", "1a", 0.4634, 0.575, 0.6787], ["O", "1a", 0.4947, 0.4118, 0.1834], ["O", "1a", 0.7668, 0.0966, 0.1741], ["O", "1a", 0.7726, 0.1966, 0.6693]], "relaxed_in": "r²SCAN+U (U = 1 eV on Cr and 1 eV on V)", "starting_structure": "a calculated one from the Alexandria database"}, "values": {"neel_temperature_K": null, "mean_field_temperature_K": null, "curie_weiss_temperature_K": -36, "model_keeps_the_order": false, "magnon_bandwidth_meV": null, "mean_spins_with_what_they_induce_μB": {"Cr": 3.0, "V1": 2.0, "V2": 2.0}, "chief_couplings": [{"pair": "Cr–V1", "distance_Å": 2.78, "neighbours": 1, "spins": "opposed", "J_meV": -4.8}, {"pair": "Cr–V1", "distance_Å": 3.46, "neighbours": 1, "spins": "parallel", "J_meV": 14.1}, {"pair": "Cr–V1", "distance_Å": 3.48, "neighbours": 1, "spins": "opposed", "J_meV": 3.7}, {"pair": "Cr–V2", "distance_Å": 2.95, "neighbours": 1, "spins": "opposed", "J_meV": -15.4}, {"pair": "Cr–V2", "distance_Å": 2.98, "neighbours": 1, "spins": "opposed", "J_meV": -14.8}, {"pair": "Cr–V2", "distance_Å": 2.98, "neighbours": 1, "spins": "parallel", "J_meV": -3.2}, {"pair": "V1–V2", "distance_Å": 3.65, "neighbours": 1, "spins": "parallel", "J_meV": 4.3}, {"pair": "V1–V2", "distance_Å": 3.7, "neighbours": 1, "spins": "opposed", "J_meV": -4.6}, {"pair": "V1–V2", "distance_Å": 3.72, "neighbours": 1, "spins": "opposed", "J_meV": 3.4}, {"pair": "V1–V2", "distance_Å": 3.78, "neighbours": 1, "spins": "opposed", "J_meV": 6.1}, {"pair": "V1–V2", "distance_Å": 3.82, "neighbours": 1, "spins": "parallel", "J_meV": 5.3}, {"pair": "Cr–Cr", "distance_Å": 5.08, "neighbours": 2, "spins": "opposed", "J_meV": -1.7}]}, "ground_state": {"method": "r²SCAN+U", "program": "dft", "energy_above_hull_meV_per_atom": 34, "magnetic_order": "antiferromagnetic"}, "notes_on_the_results": {"notes": ["They are fitted to E = −Σ J e·e over pairs of unit vectors, so a positive J favours parallel spins. There are 16 couplings, out to 5.1 Å, which take in those of longer bonds. Of the couplings, 4 are too small to tell from none, and taken as none. The fit has no separate term for 4 bonds within that reach, the shortest at 5.08 Å, so their couplings are either missing or taken in by others. The fit misses the energies by 0.27 meV per spin, where those energies span 37 meV per spin.", "All of one atom's couplings add up to: Cr +45.6, V1 +20.0, V2 +31.8 meV. In such a sum each counts as positive where it favours this order. In the model, parallel spins lie 19 meV per spin above this order, with the structure held.", "Cooled in UppASD, the model ends in another collinear order, 4.7 meV per spin below this order. That gain is 22.3% of the cooled state's energy. In that state the V1–V2 pairs at 3.65 Å that are parallel in this order have a mean cosine of −1.00, and the V1–V2 pairs at 3.78 Å that are opposed in this order have a mean cosine of +1.00.", "In a classical Monte Carlo (UppASD) the cooled state orders at 88 K, against 167 K in mean field. Since that state isn't the collinear order that was calculated, neither of its temperatures is given as a value.", "With the same couplings, quantum spins that all had one S would have mean-field and Curie–Weiss temperatures (S + 1)/S times as large as these classical ones. But the model's moments differ in size, and if the real spins do too, no such factor holds.", "The remaining notes are on the crystal's structure and ground state.", "The crystal's relaxation began in space group R3 with 10 atoms in the primitive cell, and didn't keep that symmetry.", "Against the structure on which the magnetic orders were first compared, the lowest one's relaxation strains the crystal by up to 1.2% and shifts atoms by up to 0.06 Å."]}, "run_times": {"this_property": ["r²SCAN+U single point, 23 runs (spin-polarised): from 21 s (20 atoms, 60 k-points) to 87 s (40 atoms, 30 k-points) on 16 vCPUs (AMD EPYC), summing to 20 min.", "UppASD, classical Heisenberg Monte Carlo temperature scan with the model's ground state (6 spins and 24 couplings per cell, supercells of some thousands of spins): 21 s on 16 vCPUs (Intel Xeon).", "Together these used 5.4 vCPU-hours."]}}